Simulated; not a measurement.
{"step": "PF3* → PF2* + F*", "face": "IrAl(110)", "about": "Part of a network of reactions for the thermal atomic layer deposition of IrAl on itself. The slab was cut from the crystal at rev-vdW-DF2's lattice (a = 3.006 Å), and is 6.5 Å thick, with its lowest 50% of atoms held and Al and Ir outermost. In rev-vdW-DF2 it had the lowest surface energy, by only 1 to 3%, of 8 endings of 5 low-index faces that aren't polar, each in its smallest cell, at chemical potentials midway between those of the film's equilibria with its two neighbouring solids. In rev-vdW-DF2's tests of this slab with Cl, CO and an adatom, a finer k-mesh than the energies' moved an energy of adsorption by up to 0.04 eV (2.2%), a wider cell (where the site was the same) by 0.02 eV (1.0%), and more held layers by 0.08 eV (4.1%), where the percentages are of those energies' mean size.", "method": "Plane-wave PAW DFT in our DFT code. rev-vdW-DF2 made the structures and vibrations, from starts that learned potentials proposed, and r²SCAN+rVV10, optB88-vdW and RPBE are single points on those structures. optB88-vdW is close kin to rev-vdW-DF2, so their agreement shows little, and RPBE has no dispersion, so it binds large fragments too weakly. A star marks what is adsorbed. Each fragment is alone in its cell on a clean face, where a film that grows is crowded and rough. Energies are electronic, with no zero-point energy unless they say so. The slab is Al32Ir32, with its lowest 32 atoms held, in a cell of 1.02 nm² by 22.5 Å, with a dipole correction. Its k-mesh is 2×2 shifted for structures and 3×3 for energies, which are extrapolated from a Gaussian smearing of 0.2 eV. Each energy had a search for lower electronic states. rev-vdW-DF2's also tested for a magnet, and the other methods have spin only where it found one. Wavenumbers are with the slab held still, so by the reduced mass the stretch of a bond to one of its atoms is too low, by up to about half where that atom is much the lighter. Reactants and products are each at their lowest found, and apart, from runs that aren't among those timed here. Free molecules and solids were relaxed in rev-vdW-DF2 too, in cells and meshes of their own, and each method has one cutoff for them and the slab. Atoms count as bonded within 1.22 times the sum of their covalent radii plus 0.1 Å, and hollows of different stacking aren't told apart.", "search": "The learned potential PET-MAD began 18 scans and 40 guesses with the bonds half made, and refined the lowest, which it also tried at 24 other places. Another learned potential climbed from 32 copies of the lowest tops. DFT tried 3 of the lowest paths, and a lower one may exist. Moves between sites and conformers are taken to be faster than the step. One calculator jumped between all these structures, which is the likely cause of any warning on its trajectory's energy.", "known_errors": ["Against 15 barriers of small molecules on Ru, Rh, Ir and NiAl, derived from measurements (three are those of functionals that match molecular beams, one of them RPBE), the mean absolute error was 0.41 eV (46% of the mean size) in rev-vdW-DF2, 0.50 (55%) in r²SCAN+rVV10, 0.35 (39%) in optB88-vdW and 0.16 (18%) in RPBE. On average rev-vdW-DF2 put the 7 from the gas 0.56 eV (77%) too low, the 5 splittings on the surface 0.29 eV (31%) too low and the 3 recombinations 0.28 eV (22%) too high. In rev-vdW-DF2, 29 differences between them of over 0.2 eV (0.87 on average) were 58% off, and 86% had the right sign. So rev-vdW-DF2 missed our pass mark (0.2 eV and 25%, with differences under 50% off and 85% right in sign). RPBE met it. Trends between faces are barely tested. No measured case had a halogen, a precursor or a large ligand, or was on Mo or a silicide.", "A random 162 steps were searched again on PET-MAD alone, about three times as hard and from another seed. In rev-vdW-DF2 its top was over 0.1 eV lower (about 14% of a typical barrier) in 24, and that much higher in 11. Only 10 of the lower ones were converged saddles that lead to the products, and those were at most 0.5 eV lower.", "As a test of the program alone, VASP made r²SCAN+rVV10 single points on the same structures for 1099 steps of smaller fragments without spin. Its barriers differed from our DFT code's by a mean 0.004 eV (0.6% of their mean size), and by at most 0.03."], "outcome": "On the lowest proposed path DFT found no saddle, and its start relaxed straight to the products. The top is no stationary point: DFT relaxed it with its reacting coordinates held where PET-MAD's path was highest, and with springs on any other bond within the adsorbate that was about to part. Its distances from the slab were held too, as a first relaxation slid away from that point or was otherwise unsound.", "reaction_energy_eV": {"rev-vdW-DF2": -0.13, "r²SCAN+rVV10": 0.01, "optB88-vdW": -0.18, "RPBE": -0.12, "range": "0.19 eV, 173% of their mean size (0.19 eV without RPBE)", "signs": "too near zero to tell"}, "in_rev-vdW-DF2": {"apart": {"PF3*": "P to 1 Ir", "F*": "F to 1 Al", "PF2*": "P to 2 Al and 2 Ir"}, "along_the_path": {"top": {"eV_against_the_top_on_the_structures_mesh": 0.0, "parting_P2–F4_Å": 2.11, "bonded": "F to 1 Al (×2); P to 2 Al and 2 Ir"}, "after": {"eV_against_the_top_on_the_structures_mesh": -0.19, "parting_P2–F4_Å": 2.72, "bonded": "F to 1 Al (×2); P to 2 Al and 2 Ir"}}, "at_the_top": {"bonds_to_the_slab_Å": {"F1–Al(s)": [1.92], "P2–Ir(s)": [2.27, 2.27], "P2–Al(s)": [2.72, 2.85], "F4–Al(s)": [1.76]}, "own_bonds_Å": {"F1–P2": 1.76, "P2–F3": 1.57, "P2–F4": 2.11}, "bader_charge_e": -0.96, "bader_charges_e": {"F1": -0.87, "P2": 1.53, "F3": -0.77, "F4": -0.85}, "work_function_eV": {"clean": 5.22, "with_it": 5.51}, "d_band_centre_of_the_bonded_atoms_when_clean_eV": -1.69, "largest_move_of_a_slab_atom_Å": 0.25, "wavenumbers_cm-1": "70 105 128 161 174 243 305 338 430 488 537 863", "structure_Å": "F1 0.00 0.00 1.90; P2 1.42 -1.00 1.61; F3 1.54 -1.08 3.18; F4 3.12 -2.22 1.87; Al(s) -0.39 0.28 0.04; Al(s) 3.41 -2.41 0.15; Ir(s) 2.35 0.13 -0.12; Ir(s) 0.66 -2.25 -0.11"}}, "notes": ["Another path has a saddle in rev-vdW-DF2, at +0.85 eV from this top.", "No barrier was sought between the gas and its adsorbed state."], "run_times": ["a search for a fragment's poses with the learned potential PET-MAD (68 atoms): 272 s on 16 vCPUs (AMD EPYC).", "a search for a step's saddles with the learned potential PET-MAD (68 atoms): 365 s on 16 vCPUs (AMD EPYC).", "rev-vdW-DF2 search for a saddle and its ends in our DFT code, with the learned potential PET-MAD choosing the steps, 3 runs (68 atoms): 382 to 698 s each on 16 vCPUs (AMD EPYC, Intel Xeon).", "rev-vdW-DF2 relaxation of a slab in our DFT code (64 atoms): 18 s on 16 vCPUs (AMD EPYC).", "rev-vdW-DF2 single point on a slab in our DFT code, with a search for lower electronic states, 3 runs (64 to 68 atoms): 18 to 588 s each on 16 vCPUs (AMD EPYC, Intel Xeon).", "r²SCAN+rVV10 single point on a slab in our DFT code, with a search for lower electronic states, 2 runs (64 to 68 atoms): 67 to 242 s each on 16 vCPUs (AMD EPYC, Intel Xeon).", "optB88-vdW single point on a slab in our DFT code, with a search for lower electronic states, 2 runs (64 to 68 atoms): 24 to 35 s each on 16 vCPUs (AMD EPYC).", "RPBE single point on a slab in our DFT code, with a search for lower electronic states, 2 runs (64 to 68 atoms): 18 to 20 s each on 16 vCPUs (AMD EPYC).", "searches for saddles and their ends with a learned potential, and not DFT (68 atoms): 7 s on one shared H100.", "rev-vdW-DF2 relaxation of a held top in our DFT code, with the learned potential PET-MAD choosing the steps (68 atoms): 61 s on 16 vCPUs (Intel Xeon).", "rev-vdW-DF2 force constants of an adsorbate by finite differences in our DFT code (68 atoms): 228 s on 16 vCPUs (AMD EPYC)."]}